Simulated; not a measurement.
{"formula": "Sr5Al2F16", "space_group": "Ccce", "property": "dielectric response", "method": {"name": "r²SCAN perturbation theory, at 0 K", "program": "dft", "known_error": "In our tests against measurements, in r²SCAN, electronic permittivities of main-group and closed-shell compounds were typically 4% too high (65 crystals), and static ones under 20 were 4% off (85, mostly measured at room temperature)."}, "notes": ["The indices and the reflectance, at normal incidence, hold well below the gap and above the vibrations, and the polarisability is by Clausius and Mossotti's relation. A single permittivity is a mean over directions, and the single index and the reflectance follow from the mean electronic permittivity. The principal indices are listed lowest first, and the birefringence is their spread.", "Tensors have x along a and y in the plane of a and b, and a Born tensor is that of the atom at its site's listed position, with a row for each direction of the field. An element's sites are numbered in the structure's order.", "The listed frequencies are harmonic, at Γ and transverse, with each degenerate set given once, and a negative one is imaginary. Stability away from Γ wasn't calculated.", "The remaining notes are on the crystal's structure and ground state.", "The gap of a halide in r²SCAN is typically 25 to 35% too narrow, by our tests."], "caution": "Some of these results are doubtful; see the notes after them.", "structure": {"origin_choice": 2, "cell": {"a": 7.457, "b": 12.487, "c": 14.084}, "sites": [["Sr", "4a", 0, 0.25, 0.25], ["Sr", "8g", 0, 0.25, 0.5332], ["Sr", "8h", 0.25, 0, 0.1221], ["Al", "8h", 0.25, 0, 0.3711], ["F", "16i", 0.0494, 0.0838, 0.8715], ["F", "16i", 0.1479, 0.081, 0.4623], ["F", "16i", 0.164, 0.0841, 0.2792], ["F", "16i", 0.1907, 0.1979, 0.1038]], "relaxed_in": "r²SCAN", "starting_structure": "a measured one from the Crystallography Open Database"}, "values": {"static_permittivity": 7.8, "electronic_permittivity": 2.09, "ionic_permittivity": 5.71, "refractive_index": 1.45, "principal_refractive_indices": [1.443, 1.443, 1.452], "birefringence": 0.01, "reflectance_below_the_gap": 0.033, "electronic_polarisability_Å3_per_formula_unit": 20.9, "static_permittivity_tensor": [[9.85, 0, 0], [0, 6.88, 0], [0, 0, 6.68]], "electronic_permittivity_tensor": [[2.08, 0, 0], [0, 2.11, 0], [0, 0, 2.08]], "born_charges_e": [{"site": "Sr1", "mean": 2.44, "tensor": [[2.16, 0, 0], [0, 2.69, 0], [0, 0, 2.48]]}, {"site": "Sr2", "mean": 2.39, "tensor": [[2.46, -0.1, 0], [-0.06, 2.54, 0], [0, 0, 2.17]]}, {"site": "Sr3", "mean": 2.41, "tensor": [[2.35, 0.03, 0], [0.05, 2.43, 0], [0, 0, 2.46]]}, {"site": "Al", "mean": 2.86, "tensor": [[2.89, 0.06, 0], [-0.01, 2.74, 0], [0, 0, 2.96]]}, {"site": "F1", "mean": -1.09, "tensor": [[-1.32, 0.13, 0.03], [0.11, -1.12, -0.15], [0.07, -0.18, -0.83]]}, {"site": "F2", "mean": -1.08, "tensor": [[-0.97, 0.16, 0.08], [0.18, -1.11, -0.17], [0.07, -0.15, -1.17]]}, {"site": "F3", "mean": -1.1, "tensor": [[-0.9, 0.28, -0.09], [0.25, -1.14, 0.12], [-0.07, 0.14, -1.25]]}, {"site": "F4", "mean": -1.18, "tensor": [[-1.2, 0.08, 0.08], [0.09, -1.17, 0.09], [0.12, 0.07, -1.17]]}], "infrared_active_frequencies_cm-1": [45, 56, 80, 80, 86, 101, 101, 106, 122, 126, 139, 152, 158, 168, 169, 170, 184, 186, 193, 196, 201, 208, 211, 224, 231, 233, 238, 244, 250, 259, 263, 267, 284, 300, 313, 337, 369, 381, 389, 406, 411, 412, 428, 437, 445, 545, 553, 563, 607, 624, 624], "permittivity_that_each_adds": [0.0, 0.23, 0.02, 0.61, 0.4, 0.39, 0.1, 0.05, 0.0, 0.39, 0.0, 0.39, 0.18, 0.16, 0.14, 0.09, 0.41, 0.01, 0.01, 0.1, 0.07, 0.31, 0.02, 0.22, 0.01, 0.0, 0.2, 0.27, 0.38, 0.03, 0.0, 0.0, 0.02, 0.0, 0.0, 0.0, 0.0, 0.03, 0.0, 0.0, 0.03, 0.03, 0.0, 0.01, 0.0, 0.13, 0.03, 0.01, 0.03, 0.09, 0.11], "other_optical_frequencies_cm-1": [-18, 32, 56, 73, 81, 87, 96, 103, 106, 106, 115, 122, 125, 128, 131, 137, 139, 141, 142, 143, 148, 151, 156, 168, 174, 175, 182, 190, 196, 197, 201, 203, 205, 207, 211, 213, 225, 226, 231, 235, 236, 240, 246, 248, 257, 258, 269, 272, 273, 273, 283, 293, 294, 304, 324, 332, 341, 341, 353, 356, 356, 366, 393, 400, 400, 400, 402, 402, 425, 428, 429, 432, 441, 443, 549, 557, 569, 573, 574, 609, 625, 656, 672, 674], "highest_polar_longitudinal_frequency_cm-1": 685}, "ground_state": {"method": "r²SCAN", "program": "dft", "energy_above_hull_meV_per_atom": 0, "magnetic_order": "none"}, "notes_on_the_results": {"notes": ["Of the 5.71 that the ions add to the mean permittivity, 0.61 comes from the vibration at 80 cm⁻¹ (kinetic energy 52% Sr and 44% F).", "The lowest optical vibration's kinetic energy is 85% F and 14% Sr, and the highest one's 55% Al and 44% F.", "The lowest frequency is too near zero to tell whether the crystal would distort, since for such a vibration a real one under 28 cm⁻¹ can't be told from an imaginary one.", "By site, the lowest vibration's kinetic energy is 38% F2, 33% F1 and 12% Sr2.", "The structure's symmetry forbids piezoelectricity."]}, "run_times": {"this_property": ["r²SCAN DFPT Γ-point phonons, permittivity and Born charges with their ground state (46 atoms, 18 k-points, further k-points of its own for the field's response): 4.1 min on 16 vCPUs (AMD EPYC)."]}}